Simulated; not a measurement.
{"formula": "ZnGa4As4S", "space_group": "R3m", "property": "point defect", "of": {"defect": "V on Zn's site"}, "method": {"name": "HSE06 supercell at one k-point, with the atoms held where r²SCAN left them after a search in PBEsol, and corrected for its size", "program": "VASP 6.6.1, with our DFT code for the band gap and the permittivities, and pydefect 0.10.1 for the correction", "known_error": "Twelve levels of V to Ni in five semiconductors, none an oxide or halide, lay 0.2 eV too near the valence band on average and up to 0.75."}, "notes": ["Charges from +3 to −1 were calculated, in a supercell of 70 atoms whose images lie 10.5 Å apart. There, at one mean-value k-point, away from Γ, VASP relaxed 27 defect structures with PBEsol, and then, with r²SCAN, the best at each charge that the defect held. A relaxation stops, often at its first step in the second functional, once it is predicted to gain under 4 meV more in the first or 8 meV in the second, and that gain is counted. One that runs out of steps may have up to 50 meV left. The size correction (after Kumagai and Oba) uses a static permittivity of 12.3 to 12.8 by axis.", "VASP then ran HSE06 on four of the defect's structures and on the perfect cell, with the atoms held. Those are the states that were stable in r²SCAN or might become so, with any other spin that lay lowest in PBEsol but that neither of the two could hold, and the hybrid hasn't tested any other charge. The valence-band top is the perfect cell's highest level, moved by r²SCAN's step from its k-point to the true top, and the gap of 1.4 eV is HSE06's by our DFT code.", "Where V has a partly filled d or f shell, its levels are less sure, since its structures and spins come from semilocal functionals, and a hybrid too can misplace such a shell.", "Only the nearest neighbours are listed, so longer bonds may be left out."], "structure": {"cell": {"a": 3.977, "c": 48.6}, "sites": [["Zn", "3a", 0, 0, 0], ["Ga", "3a", 0, 0, 0.1994], ["Ga", "3a", 0, 0, 0.3978], ["Ga", "3a", 0, 0, 0.6003], ["Ga", "3a", 0, 0, 0.7985], ["As", "3a", 0, 0, 0.1486], ["As", "3a", 0, 0, 0.5496], ["As", "3a", 0, 0, 0.7477], ["As", "3a", 0, 0, 0.9505], ["S", "3a", 0, 0, 0.3501]], "relaxed_in": "r²SCAN", "starting_structure": "a calculated one, made by putting other elements into a structure from the Materials Project or the Crystallography Open Database and relaxing it with the learned potential PET-OMat"}, "values": {"host_band_gap_eV": 1.42, "stable_charges": [1, 0], "transition_levels": [{"charges": "+1/0", "above_valence_band_eV": 0.26, "below_conduction_band_eV": 1.16}]}, "ground_state": {"method": "r²SCAN", "program": "our DFT code", "energy_above_hull_meV_per_atom": 22, "magnetic_order": "none"}, "notes_on_the_results": {"notes": ["As the Fermi level rises through the gap, the defect's charge goes from +1 to 0. (+1/0) lies 0.26 eV above the valence-band top and 1.16 eV below the conduction-band bottom. No negative state was found to be stable in the gap.", "Counting from the valence-band top, the study from r²SCAN's energies, in the same gap, has (+1/0) at 0.38 eV.", "At a charge of +1, with two unpaired electrons and 89% of the atoms' spin on one V, it has 3 S at 2.39 Å and 1 As at 2.48 Å, where Zn had 1 As at 2.41 Å and 3 S at 2.44 Å. At a charge of 0, with three unpaired electrons and 93% of the atoms' spin on one V, it has 3 S at 2.46 Å and 1 As at 2.56 Å, where Zn had 1 As at 2.41 Å and 3 S at 2.44 Å, and lies 0.3 Å off the site.", "In HSE06 some of the charge is in a band at a charge of +3, so that state is left out.", "These further numbers aren't settled. A state at a charge of −1 isn't counted, since a carrier is held only weakly or loosely, and a distortion that wasn't calculated might trap it. If it is counted, then by HSE06's own states, at +3, +1, 0 and −1, the uncounted state at a charge of −1 misses being stable by 0.49 eV. The energy of so spread an electron depends on the cell. At its one k-point, the perfect crystal's lowest empty level lies 0.62 eV above the conduction-band bottom, and the electron gains up to 0.08 eV by exchange with itself.", "The remaining notes are on the crystal's structure and ground state.", "At its size, the gap in r²SCAN is typically 20 to 40% too narrow, by our tests, and can be under half the real one."]}, "run_times": {"this_property": ["Our DFT code, r²SCAN single point (10 atoms, 49 k-points): 7 s on 4 vCPUs (Intel Xeon 6975P-C).", "Our DFT code, HSE06 single point with band energies (10 atoms, 100 k-points, bands at 2 k-points): 1.9 min on 16 vCPUs (AMD EPYC).", "Our DFT code, r²SCAN single point with band energies (10 atoms, 100 k-points, bands at 4 k-points): 11 s on 4 vCPUs (AMD EPYC).", "Our DFT code, r²SCAN DFPT Γ-point phonons, permittivity and Born charges with their ground state (10 atoms, 121 k-points, 484-point k-mesh for the density and further k-points of its own for the field's response): 3.0 min on 16 vCPUs (AMD EPYC).", "pydefect, finite-size charge corrections, 31 runs: 2 to 3 s each on 4 vCPUs, summing to 65 s.", "Its runs, timed or not, include those on the perfect crystal, and the semilocal search for the defect's structures."]}}